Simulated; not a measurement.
{"material": "amorphous SiO₂/largely crystalline HfO₂ with an oxide layer of 50% Ba and 50% Yb", "family": "dipole layers between amorphous silica and largely crystalline hafnia", "design": {"dopant": "Ba", "codopant": "Yb", "share": 50}, "added_cations_1e14_per_cm2": {"Ba": 3.63, "Yb": 3.63}, "method": "Learned potentials made this structure. NEP89 quenched the two films, and PET-MAD relaxed them, and then, with every mass set to 25 u, melted the middle of the stack at 5000 K, held it at 3200 K for 4.5 ps, cooled it to 1400 K in 9 ps and then to 100 K, and relaxed it. r²SCAN in VASP at 420 eV (PAW, Γ point, dipole correction) then relaxed it for up to 12 steps, towards 0.12 eV/Å. Atoms tagged 0 stayed where the potentials put them, and those tagged 2 moved as one body. A threshold shift is the vacuum step of a blank, which is the same stack with a layer of HfO₂, less this stack's. The learned potential is poor for open 4f shells, so it melted Lu in place of Yb, and only the DFT relaxation tells the two apart. There Yb is trivalent, with its 4f electrons held in the core, so their levels are left out of the gap. Our DFT code has no PAW file of Eu, Gd or Yb with 4f in the core, so VASP calculated these cells. The undoped ones are our DFT code's.", "check_against_measurements": "This method missed its check: for six elements, differences between mean shifts were 0.32 V off, where 0.25 was allowed and predicting no change gives 0.44. That supports a large change's direction, and not its size. The other quantities are unchecked. No measured shift was compared for Ba. No measured shift was compared for Yb.", "limits": "There is no silicon channel, gate metal or fixed charge, and the layer was put at the interface by hand. The potentials have no explicit long-range electrostatics. PET-MAD's energies favour large dipoles more than r²SCAN's do, so it probably exaggerates differences between layers. The slab's free faces can set its gap. The melt's height is fixed by an assumed volume for each oxide, which the added thickness mostly repeats.", "note": "This is one small glass. Its step scatters from glass to glass by 0.6 to 1.2 V, depending on the layer, so only the mean of many is a prediction. A state's shares are of its weight inside VASP's PAW spheres, and another division would give other shares.", "zero_of_the_shifts": "The blank only adds HfO₂ to HfO₂, which should shift nothing, yet its vacuum step lies 0.26 ± 0.05 V from that of the stack with no layer, for an unknown cause. So the zero of these shifts is unsure by about that much, and those from the blank were mostly more negative than the measured ones.", "threshold_shift_of_all_cells_V": {"mean": -0.922, "standard_error": 0.08, "cells": 127, "mean_from_the_stack_with_no_layer": -0.654}, "r2SCAN": {"vacuum_step_hafnia_less_silica_eV": -0.847, "slab_gap_eV": 3.629, "highest_filled_state_shares": {"O": 0.96, "Si": 0.0, "Hf": 0.01, "Yb": 0.0, "Ba": 0.03}, "lowest_empty_state_shares": {"O": 0.14, "Si": 0.0, "Hf": 0.86, "Yb": 0.0, "Ba": 0.0}, "threshold_shift_V": -0.419, "largest_force_left_eV_per_angstrom": 0.162, "dopants": {"Ba": {"effective_coordination_number": 6.28, "oxygen_bond_angstrom": 2.756, "share_of_its_oxygens_on_Si": 0.52, "share_of_its_oxygens_on_Hf": 0.61}, "Yb": {"effective_coordination_number": 5.06, "oxygen_bond_angstrom": 2.211, "share_of_its_oxygens_on_Si": 0.78, "share_of_its_oxygens_on_Hf": 0.22}}, "Si_O_Si_bridges": 40, "oxygens_on_one_Si": 16, "O_O_bonds": 0}, "structure_from_the_learned_potentials": {"cell_angstrom": [10.5, 10.5, 29.0], "elements": "O O Si O O O O O O Si Si O Si Si Si O O O Si O O O Si O O O Si Si O O Si O O O Si O Si O O Si O O O O O Si O Si O Si Si O O Si Si Si O O O O O Si O O O O Si Si O O O O Hf O O Hf Hf O O Hf O O O Hf O O O O O O O O O Hf O O O Hf Hf O O Hf O Hf O O Hf O Hf O Hf O O O Hf O Hf Hf O O O O O Hf Hf O Hf Hf Hf Hf O O O O O O Hf O O O O Hf O O O O O Yb O O O Yb O Ba O Ba O Yb Ba Yb O Ba", "tags": "011110111000001011111011111000010110111000100010011000110110111011010101211221211111222112112222112221111222212121111222221121121111112211222222111111111111111111", "positions_angstrom": [[4.499, 5.243, 7.903], [2.804, 2.562, 11.981], [6.976, 3.433, 11.14], [6.674, 7.74, 12.219], [4.238, 0.143, 11.562], [5.368, 9.921, 7.733], [7.389, 7.348, 9.81], [9.65, 0.405, 9.731], [2.664, 4.719, 14.559], [0.792, 3.009, 8.554], [7.914, 2.068, 6.279], [8.447, 5.785, 8.412], [2.76, 0.124, 5.539], [0.438, 2.083, 5.769], [8.882, 6.819, 9.589], [2.792, 8.955, 5.125], [1.734, 5.034, 11.247], [0.845, 9.224, 10.83], [1.331, 3.9, 14.864], [9.666, 6.316, 10.907], [9.635, 8.219, 9.121], [0.823, 3.657, 5.384], [3.956, 9.133, 10.84], [5.98, 0.953, 9.749], [8.812, 9.182, 11.504], [8.062, 2.246, 10.933], [0.482, 1.182, 13.422], [3.788, 9.513, 7.926], [1.086, 4.467, 7.835], [6.609, 2.054, 5.274], [2.963, 7.455, 5.956], [3.144, 8.131, 11.72], [4.731, 3.863, 5.649], [7.488, 4.538, 12.164], [5.017, 4.869, 9.445], [4.02, 1.155, 5.12], [2.529, 3.7, 10.902], [5.15, 6.135, 10.474], [5.357, 8.689, 10.244], [8.201, 5.135, 6.956], [9.337, 1.757, 5.526], [6.716, 5.608, 6.386], [0.015, 1.667, 11.831], [8.079, 3.522, 6.983], [2.84, 0.066, 7.158], [6.01, 0.874, 8.149], [6.409, 4.021, 9.699], [5.057, 2.26, 5.807], [9.622, 5.495, 6.185], [9.526, 1.828, 10.505], [5.713, 0.908, 11.354], [3.342, 8.028, 7.433], [1.396, 0.926, 5.079], [5.08, 5.308, 6.374], [6.212, 1.882, 16.128], [7.547, 9.122, 12.497], [7.493, 1.018, 7.47], [9.892, 0.437, 14.285], [3.878, 3.99, 10.073], [1.676, 6.366, 5.973], [1.877, 2.609, 9.686], [6.137, 7.373, 10.734], [9.939, 2.986, 9.446], [4.261, 6.503, 5.576], [3.226, 9.727, 9.475], [0.155, 7.344, 13.459], [0.707, 5.04, 6.322], [9.858, 9.369, 10.267], [0.707, 1.94, 7.351], [1.718, 0.174, 13.123], [5.08, 1.998, 7.419], [6.693, 10.468, 12.212], [8.92, 4.729, 22.382], [3.453, 2.51, 18.495], [5.327, 10.191, 20.235], [3.668, 2.142, 23.488], [7.168, 2.143, 23.49], [10.411, 4.59, 14.513], [5.417, 6.091, 23.863], [1.832, 9.269, 18.245], [1.956, 10.413, 20.153], [5.613, 7.385, 19.743], [8.919, 10.152, 20.279], [7.19, 1.023, 19.657], [0.164, 8.865, 22.106], [8.921, 3.287, 23.912], [3.668, 8.865, 22.104], [7.248, 2.63, 15.176], [5.328, 4.873, 20.245], [3.672, 6.143, 21.904], [5.361, 6.869, 14.536], [8.907, 8.436, 16.49], [7.162, 8.864, 22.105], [8.913, 9.977, 22.39], [7.166, 6.145, 21.904], [8.914, 0.843, 23.862], [3.296, 7.83, 18.619], [9.054, 9.002, 18.376], [5.416, 9.981, 22.393], [7.173, 3.614, 22.096], [1.917, 3.284, 23.906], [10.468, 1.146, 19.828], [6.729, 1.981, 17.738], [6.971, 7.58, 15.32], [8.895, 4.978, 20.306], [0.168, 6.145, 21.903], [5.421, 4.731, 22.381], [5.417, 0.846, 23.869], [0.165, 7.388, 23.493], [0.07, 10.481, 18.155], [3.667, 7.389, 23.492], [5.548, 0.489, 15.745], [8.912, 8.533, 23.917], [1.946, 5.334, 20.163], [10.449, 6.193, 19.728], [6.846, 4.862, 18.111], [7.145, 5.937, 19.734], [0.166, 2.142, 23.486], [1.916, 6.089, 23.859], [3.67, 3.613, 22.094], [1.916, 0.842, 23.86], [0.164, 0.894, 21.903], [5.522, 2.214, 19.935], [5.309, 3.526, 18.331], [7.163, 7.389, 23.494], [3.719, 5.068, 18.119], [1.917, 3.952, 18.315], [1.916, 9.976, 22.387], [5.302, 8.937, 18.474], [3.819, 6.248, 19.773], [4.975, 3.035, 16.335], [8.806, 2.139, 19.469], [1.143, 2.666, 19.566], [1.594, 9.06, 16.275], [3.674, 0.894, 21.905], [1.916, 8.532, 23.915], [3.765, 1.033, 19.802], [0.317, 5.212, 18.103], [7.164, 0.895, 21.906], [0.168, 3.614, 22.092], [5.413, 8.536, 23.921], [1.92, 4.728, 22.381], [8.917, 6.091, 23.861], [5.419, 3.289, 23.907], [7.97, 8.879, 14.026], [1.413, 3.394, 16.458], [7.175, 9.864, 18.407], [9.182, 5.665, 13.206], [3.715, 10.311, 18.124], [1.184, 2.422, 14.17], [8.581, 7.252, 19.229], [10.229, 8.946, 14.881], [0.46, 8.028, 19.029], [5.465, 4.35, 14.017], [5.77, 2.469, 11.828], [3.278, 6.873, 15.797], [7.974, 5.951, 14.912], [2.084, 0.75, 11.129], [3.117, 0.999, 15.594], [1.226, 7.121, 11.656], [5.857, 7.866, 16.967], [8.898, 3.852, 16.677]]}, "structure_after_r2SCAN": {"cell_angstrom": [10.5, 10.5, 29.0], "elements": "O O Si O O O O O O Si Si O Si Si Si O O O Si O O O Si O O O Si Si O O Si O O O Si O Si O O Si O O O O O Si O Si O Si Si O O Si Si Si O O O O O Si O O O O Si Si O O O O Hf O O Hf Hf O O Hf O O O Hf O O O O O O O O O Hf O O O Hf Hf O O Hf O Hf O O Hf O Hf O Hf O O O Hf O Hf Hf O O O O O Hf Hf O Hf Hf Hf Hf O O O O O O Hf O O O O Hf O O O O O Yb O O O Yb O Ba O Ba O Yb Ba Yb O Ba", "tags": "011110111000001011111011111000010110111000100010011000110110111011010101211221211111222112112222112221111222212121111222221121121111112211222222111111111111111111", "positions_angstrom": [[4.499, 5.243, 7.903], [2.605, 2.744, 12.098], [6.76, 3.498, 11.144], [6.729, 7.657, 12.057], [4.0, 0.228, 11.518], [5.368, 9.921, 7.733], [7.165, 7.464, 9.525], [9.424, 0.507, 9.616], [1.871, 5.205, 14.292], [0.792, 3.009, 8.554], [7.914, 2.068, 6.279], [8.447, 5.785, 8.412], [2.76, 0.124, 5.539], [0.438, 2.083, 5.769], [8.704, 6.951, 9.502], [2.792, 8.955, 5.125], [1.544, 5.163, 11.175], [0.639, 9.375, 10.846], [0.599, 4.305, 14.673], [9.367, 6.524, 10.916], [9.487, 8.337, 9.062], [0.823, 3.657, 5.384], [3.733, 9.173, 10.855], [5.893, 0.962, 9.741], [8.594, 9.347, 11.407], [7.923, 2.41, 10.9], [-0.005, 1.429, 13.356], [3.788, 9.513, 7.926], [1.086, 4.467, 7.835], [6.609, 2.054, 5.274], [2.963, 7.455, 5.956], [2.837, 8.241, 11.732], [4.731, 3.863, 5.649], [7.104, 4.692, 12.13], [4.887, 4.881, 9.444], [4.02, 1.155, 5.12], [2.35, 3.812, 10.938], [5.032, 6.178, 10.428], [5.192, 8.743, 10.394], [8.201, 5.135, 6.956], [9.337, 1.757, 5.526], [6.716, 5.608, 6.386], [-0.209, 1.756, 11.703], [8.079, 3.522, 6.983], [2.84, 0.066, 7.158], [6.01, 0.874, 8.149], [6.253, 4.022, 9.661], [5.057, 2.26, 5.807], [9.622, 5.495, 6.185], [9.336, 1.94, 10.376], [5.49, 0.958, 11.316], [3.342, 8.028, 7.433], [1.396, 0.926, 5.079], [5.08, 5.308, 6.374], [5.411, 2.286, 15.947], [7.338, 9.191, 12.378], [7.493, 1.018, 7.47], [9.329, 0.68, 14.107], [3.718, 4.079, 10.124], [1.676, 6.366, 5.973], [1.79, 2.629, 9.758], [6.031, 7.404, 10.609], [9.867, 3.052, 9.336], [4.261, 6.503, 5.576], [3.13, 9.691, 9.426], [-0.289, 7.614, 13.464], [0.707, 5.04, 6.322], [9.684, 9.504, 10.199], [0.707, 1.94, 7.351], [1.305, 0.456, 13.279], [5.08, 1.998, 7.419], [6.42, 10.486, 12.178], [7.965, 5.19, 22.167], [2.58, 2.931, 18.252], [4.397, 10.626, 20.04], [2.714, 2.603, 23.273], [6.214, 2.604, 23.275], [9.639, 4.907, 14.353], [4.462, 6.552, 23.648], [0.949, 9.649, 18.138], [1.036, 10.821, 19.982], [4.701, 7.796, 19.534], [8.001, 10.594, 20.088], [6.282, 1.453, 19.452], [-0.79, 9.326, 21.891], [7.966, 3.748, 23.697], [2.713, 9.325, 21.888], [6.461, 2.98, 14.972], [4.41, 5.297, 20.045], [2.717, 6.604, 21.689], [4.75, 7.327, 14.275], [8.128, 8.79, 16.402], [6.208, 9.324, 21.89], [7.958, 10.438, 22.174], [6.211, 6.606, 21.689], [7.959, 1.304, 23.647], [2.412, 8.241, 18.458], [8.168, 9.418, 18.244], [4.461, 10.442, 22.177], [6.218, 4.075, 21.881], [0.962, 3.745, 23.691], [9.566, 1.56, 19.63], [5.876, 2.418, 17.566], [6.29, 7.907, 15.253], [7.947, 5.398, 20.109], [-0.786, 6.606, 21.688], [4.466, 5.192, 22.166], [4.462, 1.307, 23.654], [-0.79, 7.849, 23.277], [-0.811, 10.866, 17.985], [2.712, 7.85, 23.277], [4.744, 0.88, 15.624], [7.957, 8.994, 23.702], [1.028, 5.739, 19.962], [9.51, 6.593, 19.532], [5.933, 5.303, 17.906], [6.223, 6.363, 19.532], [-0.788, 2.602, 23.271], [0.961, 6.55, 23.644], [2.716, 4.074, 21.879], [0.962, 1.303, 23.644], [-0.791, 1.355, 21.688], [4.606, 2.632, 19.708], [4.421, 3.953, 18.117], [6.208, 7.849, 23.278], [2.827, 5.492, 17.932], [1.044, 4.386, 18.155], [0.961, 10.437, 22.172], [4.419, 9.353, 18.291], [2.915, 6.665, 19.581], [4.188, 3.477, 16.113], [7.913, 2.548, 19.28], [0.307, 3.021, 19.356], [0.85, 9.392, 16.189], [2.719, 1.355, 21.69], [0.961, 8.993, 23.7], [2.846, 1.477, 19.601], [-0.598, 5.583, 17.936], [6.209, 1.355, 21.691], [-0.786, 4.075, 21.877], [4.459, 8.996, 23.706], [0.965, 5.189, 22.166], [7.962, 6.552, 23.646], [4.464, 3.75, 23.692], [7.567, 8.956, 13.938], [0.686, 3.862, 16.273], [6.275, 10.272, 18.244], [8.483, 6.114, 13.149], [2.814, 10.718, 17.98], [0.52, 2.8, 14.008], [7.672, 7.662, 19.057], [9.62, 9.217, 14.846], [-0.446, 8.42, 18.884], [4.778, 4.706, 13.744], [5.566, 2.51, 11.78], [2.604, 7.327, 15.576], [7.221, 6.242, 14.892], [1.878, 0.856, 11.326], [2.344, 1.472, 15.611], [0.9, 7.204, 11.756], [5.011, 8.272, 16.79], [8.069, 4.21, 16.516]]}, "run_times": ["melt and quench of 2 cells with the learned potential PET-MAD, 64 runs (162 atoms): 2,030 to 5,521 s each on 4 vCPUs (AMD EPYC, Intel Xeon).", "r²SCAN relaxation in VASP, 128 runs (162 atoms): 865 to 6,816 s each on 16 vCPUs (AMD EPYC, Intel Xeon).", "HSE06 single point in VASP, 4 runs (162 atoms): 1,138 to 2,024 s each on 16 vCPUs (AMD EPYC, Intel Xeon)."]}